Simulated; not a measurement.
{"formula": "SrBiO3", "space_group": "R-3c", "property": "optical response and colour of a metal", "method": {"name": "r²SCAN", "program": "dft", "known_error": "In our tests on 21 metals, its reflectance near 633 nm missed the measured one by 4 percentage points in the median, but by 19 to 28 in copper, TiN and AuAl₂, and in an earlier test by 38 in VN."}, "notes": ["The spectrum is that of independent particles, without local fields or spin–orbit coupling. The free electrons' damping isn't calculated, but taken as 0.1 eV. The transitions between bands are smeared by 0.1 eV, and their lifetimes, which would smooth peaks and dips, are left out.", "A reflectance is a flat surface's at normal incidence, and the colour is that of its mirror reflection in daylight. They and ε are means over polarisations. The film is free-standing and has that mean ε, and the sunlight is AM1.5G. The sphere is far smaller than the wavelength, and a value for a range is a mean over photon energy. The dip is the lowest clear local minimum from 390 to 750 nm, and its place is only rough.", "The lowest plasmon is taken as the first energy at which ε₁ rises through zero with an ε₂ under 2, or under 5 if that zero is sharp. The strongest peak of energy loss can lie far higher."], "caution": "The crystal's structure or ground state is in some doubt; see the notes after the results.", "values": {"unscreened_plasma_energy_of_free_electrons_eV": 3.46, "polarisation_of_plasmon_and_onset": "none, as they are those of the mean ε", "lowest_plasmon_eV": 1.55, "interband_onset_eV": 2.57, "width_of_clear_window_above_plasmon_eV": 1.02, "reflectance_percent": {"450 nm": 17, "550 nm": 10, "633 nm": 4, "650 nm": 3}, "permittivity_at_633_nm": {"ε1": 2.2, "ε2": 0.22}, "dip_in_reflectance": {"wavelength_nm": 720, "reflectance_percent": 1}, "interband_ε2": {"0.5 eV": 0.07, "0.75 eV": 0.06, "1 eV": 0.07, "1.25 eV": 0.06, "1.5 eV": 0.06, "2 eV": 0.06, "3 eV": 2.5, "5 eV": 3.8}, "colour_CIELAB": {"L*": 36, "a*": -7, "b*": -18, "C*": 19}, "sunlight_absorbed_by_an_opaque_piece_percent": 62, "daylight_through_a_10_nm_film_percent": 94, "width_of_hyperbolic_range_eV": 0.0, "absorption_of_a_small_sphere_in_water_um2_per_um3": {"400 to 700 nm": 5.0, "700 to 1350 nm": 30}, "mean_interband_ε2_from_800_to_2500_nm": 0.06}, "structure": {"cell": {"a": 6.078, "c": 14.659}, "sites": [["Sr", "6a", 0, 0, 0.25], ["Bi", "6b", 0, 0, 0], ["O", "18e", 0.4115, 0, 0.25]], "relaxed_in": "r²SCAN", "starting_structure": "a calculated one from the Open Quantum Materials Database"}, "ground_state": {"method": "r²SCAN", "program": "dft", "energy_above_hull_meV_per_atom": 48, "magnetic_order": "none"}, "notes_on_the_results": {"notes": ["The free electrons' plasma energy is 3.46 eV (3.5 across c and 3.4 along c). With the transitions between bands, the lowest plasmon lies at 1.55 eV, where the mean ε₁ rises through zero and ε₂, with the free electrons' part, is 0.38.", "Up to 8 eV, the mean ε₂ of the transitions between bands has local peaks of 2.5 at 3.0 eV, 4.6 at 4.8 eV and 5.4 at 7.0 eV. It first reaches 1 at 2.57 eV. It stays under 1 from the plasmon up to 2.57 eV, which is a clear window of 1.02 eV.", "Between 0.5 and 5 eV, a small sphere of it in water absorbs with its most prominent peak at 1.20 eV, where its cross-section for each volume is 171 μm² per μm³ and ε is −3.4 + 0.69i. The sphere's plasmon needs ε₁ near −3.5 and a small ε₂.", "The remaining notes are on the crystal's structure and ground state.", "The crystal lies 48 meV per atom above another structure of this formula, a measured one (COD 1008815) in space group P2_1/c.", "By the formula's charges, its Bi has a partly filled s shell, so in the real crystal those ions may split into two valences and open a gap. In our tests BaBiO₃, SrBiO₃ and BiO₂ were metals with one Bi site, but had gaps in lower forms with two."]}, "run_times": {"this_property": ["r²SCAN single point with independent-particle optics (10 atoms, 7×7×7 k-mesh, 58 empty bands): 15 min on 4 vCPUs (AMD EPYC)."]}}